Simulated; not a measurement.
{"formula": "Rb2AgPu3O12", "space_group": "R-3m", "property": "electric field gradients and quadrupole couplings", "method": {"name": "r²SCAN+U (U = 1 eV on Pu)", "program": "dft", "known_error": "In our tests on 74 crystals, none a known magnet or with a U, 83 quadrupole couplings lay typically 10% from the measured ones, but small ones can be far off, and in four salts with nearly degenerate d orbitals Fe's Mössbauer splittings were mostly 1.6 to 3 times too large."}, "notes": ["The gradients are for atoms at rest. Vzz is the tensor's principal value of largest size. A coupling is the size of eQVzz/h, for the isotope's tabulated quadrupole moment Q (Stone, IAEA, INDC(NDS)-0833, 2021). A site's number counts its element's sites in the structure's order.", "Spin–orbit coupling is left out, which can move the gradients at and beside Pu. In our tests it moved some heavy elements' by next to nothing, and Bi's in Bi₂Se₃ by over half.", "The remaining notes are on the crystal's structure and ground state.", "With spin–orbit coupling a gap in r²SCAN+U is usually too narrow, so it needn't be nearer the real one than the gap without.", "r²SCAN+U can choose the wrong magnetic order, or give one to a crystal that really has none."], "caution": "Some of these results are doubtful; see the notes after them.", "structure": {"cell": {"a": 7.987, "c": 16.934}, "sites": [["Rb", "6c", 0, 0, 0.3857], ["Ag", "3a", 0, 0, 0], ["Pu", "9d", 0.5, 0, 0.5], ["O", "18h", 0.1284, 0.8716, 0.1719], ["O", "18h", 0.1598, 0.8402, 0.9401]], "relaxed_in": "r²SCAN+U (U = 1 eV on Pu)", "starting_structure": "a calculated one from the Alexandria database"}, "values": {"sites": {"Rb": {"Vzz_1e21_V_per_m2": 1.31, "asymmetry": 0.0, "Vzz_axis": "along c", "isotope": "87Rb", "quadrupole_coupling_size_MHz": 4.23, "highest_NQR_line_MHz": 2.11}, "Ag": {"Vzz_1e21_V_per_m2": 6.63, "asymmetry": 0.0}, "Pu": {"Vzz_1e21_V_per_m2": null}, "O1": {"Vzz_1e21_V_per_m2": 5.67, "asymmetry": 1.0, "isotope": "17O", "quadrupole_coupling_size_MHz": 3.51, "highest_NQR_line_MHz": 0.928}, "O2": {"Vzz_1e21_V_per_m2": 5.02, "asymmetry": 0.48, "isotope": "17O", "quadrupole_coupling_size_MHz": 3.11, "highest_NQR_line_MHz": 0.894}}}, "ground_state": {"method": "r²SCAN+U", "program": "dft", "energy_above_hull_meV_per_atom": 101, "magnetic_order": "ferrimagnetic", "kind_of_order_is_decided_in_this_method": false}, "notes_on_the_results": {"notes": ["In 10²¹ V/m², Vzz comes out as +109 (asymmetry 0.27) at Pu. That isn't given as a value, since the f shell may be partly filled, and this calculation can't be relied on for which of its orbitals are filled.", "The gradients are those of the magnetic state, whose order, uneven filling of the orbitals or slight distortion can give a site a gradient or an asymmetry that the structure's symmetry forbids. Where it makes a site's atoms differ, the largest is given. Vzz runs from −5.51 to +5.67 at O1. An NQR line leaves out the hyperfine field of that order, which would split it.", "Where the asymmetry is near 1, Vzz's sign and axis say little.", "The remaining notes are on the crystal's structure and ground state.", "The ground state's moments on plutonium are the spins alone, without the orbital moments that spin–orbit coupling brings. The real moments on plutonium, and their order, may be quite different, or they may vanish.", "The magnetic order is undecided, since the lowest states are too close to rank with confidence.", "The electrons with a U may settle in several states, and this is the lowest that a search found in this cell."]}, "run_times": {"this_property": ["r²SCAN+U single point with electric field gradients (18 atoms, 196 k-points, spin-polarised): 78 s on 16 vCPUs (Intel Xeon)."]}}